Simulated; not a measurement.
{"formula": "La3Ni", "space_group": "Pnma", "property": "a calculation that gave no result", "of": "relaxed structure and ground state", "method": {"name": "r²SCAN", "program": "ABINIT 10.8.3", "in_general": "The crystal is relaxed with density functional theory in ABINIT, a plane-wave PAW code, using r²SCAN, a meta-GGA functional, with spin. DFT starts from a learned potential's guess (PET-MAD or PET-OMat) where that lies near the starting structure, and from the starting structure too where the guess goes far. A few collinear magnetic orders are tried wherever a moment survives, and the relaxation keeps the starting symmetry unless such an order lowers it. All this is at 0 K, for perfectly ordered crystals, without zero-point energy, spin–orbit coupling, a Hubbard U or long-range dispersion forces. ABINIT's PAW files are the JTH set, which was made with PBE."}, "notes": ["Its times may leave out other runs that it had begun."], "structure": {"relaxed_in": null, "starting_structure": "a calculated one from the Materials Project", "before_relaxation": {"space_group": "Pnma", "cell": {"a": 7.111, "b": 10.253, "c": 6.682}, "sites": [["La", "4c", 0.0423, 0.25, 0.1447], ["La", "8d", 0.1628, 0.0697, 0.6754], ["Ni", "4c", 0.3789, 0.25, 0.9331]]}}, "notes_on_the_results": {"notes": ["It was stopped before it finished."]}, "run_times": {"this_calculation": ["ABINIT, r²SCAN single point (16 atoms, 18 k-points, spin-polarised, light settings): 32 min on 16 vCPUs (AMD EPYC).", "The learned potential PET-OMat, finite-difference Hessian to precondition DFT's relaxation (16 atoms): 10 s on 4 vCPUs (AMD EPYC).", "ABINIT, r²SCAN relaxation, unfinished (16 atoms, 54 k-points): 8.0 h on 16 vCPUs (AMD EPYC).", "Together these used 137 vCPU-hours."]}}